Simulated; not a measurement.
{"formula": "Ca2AgGa2", "space_group": "C2/m", "property": "optical response and colour of a metal", "method": {"name": "r²SCAN", "program": "dft", "known_error": "In our tests on 21 metals, its reflectance near 633 nm missed the measured one by 4 percentage points in the median, but by 19 to 28 in copper, TiN and AuAl₂, and in an earlier test by 38 in VN."}, "notes": ["The spectrum is that of independent particles, without local fields or spin–orbit coupling. The free electrons' damping isn't calculated, but taken as 0.1 eV. The transitions between bands are smeared by 0.1 eV, and their lifetimes, which would smooth peaks and dips, are left out.", "A reflectance is a flat surface's at normal incidence, and the colour is that of its mirror reflection in daylight. They and ε are means over polarisations. The film is free-standing and has that mean ε, and the sunlight is AM1.5G. The sphere is far smaller than the wavelength, and a value for a range is a mean over photon energy.", "r²SCAN puts the filled d bands of Ag too high, so any transitions from them begin too low, in a true metal by some tenths of an eV.", "The lowest plasmon is taken as the first energy at which ε₁ rises through zero with an ε₂ under 2, or under 5 if that zero is sharp. The strongest peak of energy loss can lie far higher. Over 8 eV ε₁ often grazes zero, so the plasmon can be many eV wide, and another zero could have counted. Its energy hasn't been tested against measurement."], "values": {"unscreened_plasma_energy_of_free_electrons_eV": 3.08, "least_unscreened_plasma_energy_over_polarisations_eV": 2.38, "polarisation_of_plasmon_and_onset": "in the direction in which the crystal conducts best", "lowest_plasmon_eV": 11.99, "interband_onset_eV": null, "reflectance_percent": {"450 nm": 55, "550 nm": 57, "633 nm": 61, "650 nm": 62}, "permittivity_at_633_nm": {"ε1": -7.5, "ε2": 15}, "interband_ε2": {"0.5 eV": 65, "0.75 eV": 40, "1 eV": 31, "1.25 eV": 20, "1.5 eV": 21, "2 eV": 15, "3 eV": 6.6, "5 eV": 5.3}, "plasmonic_quality_−ε1/ε2_at_633_nm": 0.49, "colour_CIELAB": {"L*": 80, "a*": 0, "b*": 3, "C*": 3}, "sunlight_absorbed_by_an_opaque_piece_percent": 39, "daylight_through_a_10_nm_film_percent": 31, "width_of_hyperbolic_range_eV": 0.0, "absorption_of_a_small_sphere_in_water_um2_per_um3": {"400 to 700 nm": 25, "700 to 1350 nm": 6.3}, "mean_interband_ε2_from_800_to_2500_nm": 32}, "structure": {"cell": {"a": 10.574, "b": 4.614, "c": 11.011, "beta": 118.17}, "sites": [["Ca", "4i", 0.014, 0, 0.3295], ["Ca", "4i", 0.1934, 0, 0.1099], ["Ag", "4i", 0.2735, 0, 0.6487], ["Ga", "4i", 0.3631, 0, 0.4374], ["Ga", "4i", 0.4883, 0, 0.1079]], "relaxed_in": "r²SCAN", "starting_structure": "a calculated one from the Alexandria database"}, "ground_state": {"method": "r²SCAN", "program": "dft", "energy_above_hull_meV_per_atom": 32, "magnetic_order": "none"}, "notes_on_the_results": {"notes": ["The free electrons' plasma energy is 3.08 eV (3.6 along b, 3.1 at 58° from c and 2.4 at 30° from a). The plasmon is given for light polarised in the direction in which the crystal conducts best. That polarisation's ε₁ first rises through zero at 4.21 eV, but with an ε₂ of 5.6 that is too damped to count as a plasmon. The lowest zero that is sharp, or has little loss, is the plasmon at 11.99 eV.", "For light polarised in the direction in which the crystal conducts best, the ε₂ of the transitions between bands is already over 1 at 0.3 eV, the lowest energy that is looked at, so no onset is given. A clear window, in which it stays under 1 just above the plasmon, is looked for only where the plasmon lies under 5 eV.", "At 633 nm, depending on the polarisation, the reflectance runs from 56 to 63%, a contrast of 8 points by the unrounded values.", "Between 0.5 and 5 eV, a small sphere of it in water absorbs with its most prominent peak at 4.04 eV, where its cross-section for each volume is 77 μm² per μm³ and ε is −2.1 + 3.7i for the polarisation that absorbs most. The sphere's plasmon needs ε₁ near −3.5 and a small ε₂.", "From 4.22 eV to 4.80 eV, ε₁ is negative for one polarisation and positive for another, and that is the widest of several such stretches. But to count as hyperbolic it has to be larger in size than ε₂ in both, and no such range is 0.05 eV wide. Within that stretch it comes nearest at 4.40 eV, where ε is −0.39 + 4.0i nearly perpendicular to the bc plane and 0.39 + 6.1i along b."]}, "run_times": {"this_property": ["r²SCAN single point with independent-particle optics (10 atoms, 288 k-points, 144-point k-mesh for the optics, 153 bands, k·p interpolation between the k-points): 56 s on 16 vCPUs (Intel Xeon)."]}}